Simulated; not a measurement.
{"formula": "Sr3Fe2TeO9", "space_group": "P-3m1", "property": "relaxed structure and formation energy", "method": {"name": "r²SCAN+U (U = 2.5 eV on Fe)", "program": "dft", "known_error": "On oxides and halides with a U in our tests, it missed measured formation enthalpies by 0.03 eV per atom and volumes by 1% on average. Its competing phases and elements may have used one too. Put on one zero, their energies agreed within 0.13 meV per atom in nine of ten, but about one magnetic run in fifty ended in another state."}, "notes": ["A learned potential took the relaxation's first steps, and DFT finished it. No distortion of lower symmetry was looked for, except any that an order of spins or orbitals brings, so the crystal may be unstable against one.", "The values with spin–orbit coupling rest on a further run, with no atom moved and the spins started along c. All the others leave it out.", "The hull is built from a list of measured and predicted phases of these elements, in the same method. Most of those were relaxed by a learned potential and then loosely by DFT, which in a few left the potential's cell as it was.", "The energies of the metals with a U, and of O₂, F₂ and Cl₂, each have a shift that is fitted to measured formation enthalpies.", "A label such as Sr1 counts that element's sites, in the structure's order.", "The formation energy is relative to fcc Sr (ferromagnetic in r²SCAN, unlike the real metal; the moments lower that metal by about 8 meV per Sr atom), Fe's fitted energy, trigonal Te and O₂'s fitted energy.", "Our list of phases has no other structure of this formula, so none was compared.", "The relaxed crystal is itself among the listed phases, one from the Materials Project.", "In our tests on oxides, the gap in r²SCAN with a U missed measured ones by 0.5 eV on average, and was about as often too wide as too narrow.", "r²SCAN+U can choose the wrong magnetic order, or give one to a crystal that really has none."], "values": {"formation_energy_eV_per_atom": -2.351, "energy_above_hull_meV_per_atom": 0, "band_gap_eV": 3.04, "gap_is_direct": true, "least_direct_gap_eV": 3.04, "density_g_per_cm3": 5.78, "volume_Å3_per_atom": 12.37, "magnetic_order": "antiferromagnetic", "kind_of_order_is_decided_in_this_method": true, "net_moment_μB_per_formula_unit": 0.0, "formation_energy_with_spin_orbit_eV_per_atom": -2.346, "band_gap_with_spin_orbit_eV": 3.04, "dimensions_of_bonding": 3, "is_polar": false, "nearest_neighbours_Å": {"Fe–O": 1.91, "Te–O": 1.92, "Sr–O": 2.74}, "neighbours": {"Sr1": "12 O (6 at 2.79 and 6 at 2.81 Å) [SrO₁₂ cuboctahedron]", "Sr2": "12 O (3 at 2.74, 6 at 2.79 and 3 at 2.86 Å) [SrO₁₂ cuboctahedron]", "Fe": "6 O (3 at 1.91 and 3 at 2.11 Å) [FeO₆ octahedron, uneven bonds, angles 86 to 94°]", "Te": "6 O at 1.92 Å [TeO₆ octahedron]", "O1": "2 Fe at 1.91 Å (180° apart) and 4 Sr (2 at 2.74 and 2 at 2.79 Å)", "O2": "1 Te at 1.92 Å, 1 Fe at 2.11 Å (Te–O–Fe 177°) and 4 Sr (2 at 2.79, 1 at 2.81 and 1 at 2.86 Å)"}, "shortest_distances_of_other_pairs_Å": {"Sr–Fe": 3.24, "Fe–Fe": 3.83, "Sr–Sr": 3.91}, "lowest_mixture_of_other_formulas": [{"formula": "Sr3TeO6", "space_group": "P-1", "share_of_atoms": 0.667, "formation_energy_eV_per_atom": -2.647, "structure_is_from": "the Materials Project"}, {"formula": "Fe2O3", "space_group": "R-3c", "share_of_atoms": 0.333, "formation_energy_eV_per_atom": -1.703, "structure_is_from": "the Materials Project"}], "energy_above_that_mixture_meV_per_atom": -19}, "structure": {"cell": {"a": 5.584, "c": 6.874}, "sites": [["Sr", "1a", 0, 0, 0], ["Sr", "2d", "1/3", "2/3", 0.3217], ["Fe", "2d", "1/3", "2/3", 0.8499], ["Te", "1b", 0, 0, 0.5], ["O", "3e", 0.5, 0, 0], ["O", "6i", 0.1622, 0.8378, 0.6605]], "relaxed_in": "r²SCAN+U (U = 2.5 eV on Fe)", "before_relaxation": {"source": "a calculated one from the Materials Project", "space_group": "P-3m1", "cell": {"a": 5.644, "c": 6.949}, "sites": [["Sr", "1a", 0, 0, 0], ["Sr", "2d", "1/3", "2/3", 0.3212], ["Fe", "2d", "1/3", "2/3", 0.8495], ["Te", "1b", 0, 0, 0.5], ["O", "3e", 0.5, 0, 0], ["O", "6i", 0.1627, 0.8373, 0.6609]]}}, "notes_on_the_results": {"notes": ["Through its 12 O, Sr1 shares faces with 6 Sr, 6 Fe and 2 Te, and corners with 12 Sr. Through its 12 O, Sr2 shares faces with 6 Sr, 5 Fe and 3 Te, and corners with 12 Sr. Through its 6 O, Fe shares faces with 8 Sr, and corners with 3 Fe (Fe–O–Fe 180°) and 3 Te. Through its 6 O, Te shares faces with 8 Sr, and corners with 6 Fe.", "Occupations of the d shells' natural orbitals, out of 1 for each spin, with U = 2.5 eV on Fe: Fe, majority 1.00 × 3, 0.98 × 2 and minority 0.26 × 2, 0.11 × 3.", "The band gap is direct, at A."]}, "run_times": {"relaxation_and_ground_state": ["r²SCAN+U single point, 9 runs (spin-polarised): from 6 s (15 atoms, 36 k-points, light settings) to 16 s (30 atoms, 18 k-points, light settings) on 4 vCPUs (AMD EPYC), summing to 1.9 min.", "r²SCAN+U single point, 4 runs (spin-polarised): from 9 s (30 atoms, 24 k-points, light settings) to 20 s (15 atoms, 288 k-points) on 16 vCPUs (AMD EPYC), summing to 54 s.", "r²SCAN+U relaxation, 2 runs (15 atoms, 4×4×4 k-mesh, spin-polarised): 15 s (7 steps) and 21 s (8 steps) on 16 vCPUs (AMD EPYC).", "r²SCAN+U single point (15 atoms, 36 k-points, light settings): 7 s on 4 vCPUs (AMD EPYC).", "r²SCAN+U single point with band energies, 2 runs (15 atoms, 288 k-points, spin-polarised): 20 s (bands at 7 k-points) and 24 s (bands at 38 k-points) on 16 vCPUs (AMD EPYC).", "r²SCAN+U single point with band energies (15 atoms, 36 k-points, bands at 8 k-points, spin-polarised): 13 s on 4 vCPUs (AMD EPYC).", "r²SCAN+U+SOC single point with band energies (15 atoms, 36 k-points, bands at 8 k-points): 55 s on 16 vCPUs (AMD EPYC).", "Together these used 59 vCPU-minutes."]}}